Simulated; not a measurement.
{"formula": "Y4S3", "space_group": "R-3m", "property": "Bader charges", "method": {"name": "r²SCAN+rVV10, with Bader's analysis of the density", "program": "our DFT code", "known_error": "In our tests on over 100 crystals, our DFT code's and VASP's mean charges of an element differed by 0.01 e in the median, and by about 0.3 e at most, in perchlorates, where our DFT code's match a calculation with all the electrons."}, "notes": ["Sites are numbered by element in the order of the structure's list, and are given only where an element's atoms differ by 0.05 e or more.", "A Bader charge is not an oxidation state: in a salt it's usually smaller, and in an alloy it also counts how the atoms share the space.", "Our own script averages the atoms' charges, and gives any maximum of the density on a bond between two like atoms of a non-metal or metalloid to those atoms.", "Electrons between the atoms, as in an electride, count as an atom's unless the density has a maximum there."], "caution": "The crystal's structure or ground state is in some doubt; see the notes after the results.", "structure": {"cell": {"a": 3.835, "c": 37.969}, "sites": [["Y", "6c", 0, 0, 0.128], ["Y", "6c", 0, 0, 0.378], ["S", "3a", 0, 0, 0], ["S", "6c", 0, 0, 0.2479]], "relaxed_in": "r²SCAN+rVV10", "starting_structure": "a calculated one from the Alexandria database"}, "values": {"mean_charges_e": {"Y": 1.32, "S": -1.76}, "charges_of_unlike_sites_e": {"Y1": 0.9, "Y2": 1.74, "S1": -1.63, "S2": -1.82}, "mean_basin_volumes_Å3": {"Y": 20.2, "S": 26.8}}, "ground_state": {"method": "r²SCAN+rVV10", "program": "our DFT code", "energy_above_hull_meV_per_atom": 19, "magnetic_order": "none"}, "notes_on_the_results": {"notes": ["The remaining notes are on the crystal's structure and ground state.", "Another structure of this formula, one built by analogy with a form of Dy₂Y₂S₃, in space group C2/m, lies 17 meV per atom below the crystal."]}, "run_times": {"this_property": ["Our DFT code, r²SCAN+rVV10 single point with Bader charges (7 atoms, 675 k-points): 17 s on 4 vCPUs (AMD EPYC)."]}}